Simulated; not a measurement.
{"formula": "CoPt2Te6", "space_group": "C2/m", "property": "Bader charges", "method": {"name": "r²SCAN+rVV10, with Bader's analysis of the density", "program": "our DFT code", "known_error": "In our tests on over 100 crystals, our DFT code's and VASP's mean charges of an element differed by 0.01 e in the median, and by about 0.3 e at most, in perchlorates, where our DFT code's match a calculation with all the electrons."}, "notes": ["Sites are numbered by element in the order of the structure's list, and are given only where an element's atoms differ by 0.05 e or more.", "A Bader charge is not an oxidation state: in a salt it's usually smaller, and in an alloy it also counts how the atoms share the space.", "Our own script averages the atoms' charges, and gives any maximum of the density on a bond between two like atoms of a non-metal or metalloid to those atoms.", "Electrons between the atoms, as in an electride, count as an atom's unless the density has a maximum there.", "The values leave out spin–orbit coupling."], "structure": {"cell": {"a": 12.038, "b": 3.913, "c": 10.829, "beta": 113.19}, "sites": [["Co", "2a", 0, 0, 0], ["Pt", "4i", 0.3362, 0, 0.6698], ["Te", "4i", -0.0007, 0, 0.7651], ["Te", "4i", 0.3279, 0, 0.4178], ["Te", "4i", 0.3499, 0, 0.9228]], "relaxed_in": "r²SCAN+rVV10", "starting_structure": "a calculated one from the Alexandria database"}, "values": {"mean_charges_e": {"Co": 0.15, "Pt": -0.45, "Te": 0.12}, "charges_of_unlike_sites_e": {"Te1": 0.12, "Te2": 0.23, "Te3": 0.02}, "mean_basin_volumes_Å3": {"Co": 12.2, "Pt": 20.4, "Te": 30.2}}, "ground_state": {"method": "r²SCAN+rVV10", "program": "our DFT code", "energy_above_hull_meV_per_atom": 44, "magnetic_order": "none"}, "notes_on_the_results": {"notes": ["The remaining notes are on the crystal's structure and ground state.", "The crystal lies 44 meV per atom above another structure of this formula, one built by analogy with a form of PdPt₂Te₆, in space group P-31m.", "Spin–orbit coupling takes the ground state's density of states at the Fermi level from 0.33 to 0.22 per eV per atom."]}, "run_times": {"this_property": ["Our DFT code, r²SCAN+rVV10 single point with Bader charges (9 atoms, 432 k-points): 17 s on 16 vCPUs (AMD EPYC)."]}}